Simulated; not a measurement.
{"formula": "BaTi2Nb2O6", "space_group": "P4/mmm", "property": "orbital make-up of the electronic states", "method": {"name": "r²SCAN+U (U = 1.4 eV on Ti), with Löwdin's projections of the states", "program": "our DFT code", "known_error": "In our tests on eleven compounds of Cr to Ni, VASP's U, which acts on other orbitals than our DFT code's, gave the d states 1 to 9 points more of the valence edge, in one made the lowest empty state another band's, and moved the d states' centre up by up to 0.4 eV and the anion's p down by up to 0.6 in the five where those were compared, while another choice of orbitals often changes a share by 10 to 60% of itself."}, "notes": ["Our DFT code projects the states on free atoms' orbitals, made orthogonal by Löwdin's method, and our own script averages over energy, so counts and shares are approximate.", "A shell's centre is the mean energy of the middle 80% of its filled states, over all its element's atoms, and its marks are the means around their 10% and 90% points. Its count includes its share of the bonds, so a formally empty shell has one too.", "What a shell has below the lowest energy that is counted, as in the 2s bands of N, O and F, is left out, so its count can be short.", "Energies are from the Fermi level, and states are counted down to −12 eV, or −17 for Ba 5p. A shell may have gaps between its marks, so its centre is a mean and needn't be a level. Weight in a distant band can pull a mark far out, and the centre too.", "The U lowers the filled states of the shell that it acts on and raises the empty ones, so these figures depend on its size.", "Densities of states are of both spins, and are converged to about 5%, except beside narrow peaks and in dips. Those at the Fermi level are averaged over about 0.1 eV, so beside a steep edge they take in its tail.", "The rest of the states lies in shells that aren't named, such as most elements' outer s, or in no orbital, as between the atoms. Most metals' empty p shells aren't projected on, so their neighbours' counts and shares take in part of that weight.", "The empty d shell of Ba is projected on for the shares, and not for the counts.", "The d shell of Ba is wide enough to take in part of the neighbours' states, so its weight at the Fermi level can be too high.", "These states are calculated without spin–orbit coupling, which would split Ba 5p."], "caution": "The crystal's structure or ground state is in some doubt; see the notes after the results.", "structure": {"cell": {"a": 4.105, "c": 8.212}, "sites": [["Ba", "1a", 0, 0, 0], ["Ti", "2h", 0.5, 0.5, 0.2389], ["Nb", "2e", 0, 0.5, 0.5], ["O", "1b", 0, 0, 0.5], ["O", "1c", 0.5, 0.5, 0], ["O", "4i", 0, 0.5, 0.2439]], "relaxed_in": "r²SCAN+U (U = 1.4 eV on Ti)", "starting_structure": "a calculated one, made by putting other elements into a structure from the Materials Project or the Crystallography Open Database and relaxing it with the learned potential PET-OMat"}, "values": {"filled_shells": {"Ba 5p": {"electrons_per_atom": 5.9, "centre_eV": -12.97, "lower_mark_eV": -13.2, "upper_mark_eV": -11.6}, "Ti 3d": {"electrons_per_atom": 2.2, "centre_eV": -3.86, "lower_mark_eV": -6.5, "upper_mark_eV": -0.4}, "Nb 4d": {"electrons_per_atom": 3.6, "centre_eV": -3.04, "lower_mark_eV": -7.3, "upper_mark_eV": -0.5}, "O 2p": {"electrons_per_atom": 4.9, "centre_eV": -5.25, "lower_mark_eV": -7.1, "upper_mark_eV": -3.6}}, "states_at_the_fermi_level_per_eV_per_atom": 0.16, "mean_states_per_eV_per_atom_in_ranges_from_the_fermi_level": {"−1.5 to 0 eV": 0.31, "−0.3 to 0 eV": 0.24, "0 to 0.3 eV": 0.19, "0 to 1.5 eV": 0.35}, "shares_at_the_fermi_level_percent": {"Nb 4d": 42, "Ti 3d": 38, "O 2p": 9, "the rest": 10}, "states_at_the_fermi_level_per_eV_per_atom_of_its_element": {"Ba 5d": 0.008, "Ti 3d": 0.33, "Nb 4d": 0.36, "O 2p": 0.027}}, "ground_state": {"method": "r²SCAN+U", "program": "our DFT code", "energy_above_hull_meV_per_atom": 41, "magnetic_order": "none"}, "notes_on_the_results": {"notes": ["Within 1.5 eV of the Fermi level the density of states, per eV and atom and averaged over about 0.1 eV, is highest (0.92) at the upper end of that range. Within 1.5 eV of the Fermi level it is lowest (0.099) at +0.05 eV.", "The remaining notes are on the crystal's structure and ground state.", "The crystal comes out as a metal with its U, which suits insulators: a U favours moments, and an order of charges or orbitals that would open a gap can be missed."]}, "run_times": {"this_property": ["Our DFT code, r²SCAN+U single point with density of states, 2 runs (11 atoms, 405 k-points, 2,048-point k-mesh for the density of states): 11 to 18 s each on 16 vCPUs.", "Of these, the runs added for the analysis of the shells (methods run: r²SCAN+U) used 4.8 vCPU-minutes.", "Of these, the runs added for the analysis of the Fermi level (methods run: r²SCAN+U) used 2.9 vCPU-minutes.", "A calculation may also rest on runs that weren't added for it."]}}